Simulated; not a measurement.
{"material": "amorphous SiO₂/largely crystalline HfO₂ with an oxide layer of 75% Ra and 25% Y", "family": "dipole layers between amorphous silica and largely crystalline hafnia", "design": {"dopant": "Ra", "codopant": "Y", "share": 25}, "added_cations_1e14_per_cm2": {"Ra": 5.44, "Y": 1.81}, "method": "Learned potentials made this structure. NEP89 quenched the two films, and PET-MAD relaxed them, and then, with every mass set to 25 u, melted the middle of the stack at 5000 K, held it at 3200 K for 4.5 ps, cooled it to 1400 K in 9 ps and then to 100 K, and relaxed it. r²SCAN at 500 eV (PAW, Γ point, dipole correction) then relaxed it for up to 12 steps, towards 0.12 eV/Å. Atoms tagged 0 stayed where the potentials put them, and those tagged 2 moved as one body. The undoped stacks' and crystalline oxides' values were calculated beforehand in the DFT code, with the same PAW files. A threshold shift is the vacuum step of a blank, which is the same stack with a layer of HfO₂, less this stack's.", "check_against_measurements": "This method missed its check: for six elements, differences between mean shifts were 0.32 V off, where 0.25 was allowed and predicting no change gives 0.44. That supports a large change's direction, and not its size. The other quantities are unchecked. No measured shift was compared for Ra. Measured with Y alone, in other stacks: −0.14 V for 0.1 nm of its oxide, and −0.22 V for 0.7 nm (Zheng et al., IEEE Transactions on Electron Devices, 2022).", "limits": "There is no silicon channel, gate metal or fixed charge, and the layer was put at the interface by hand. The potentials have no explicit long-range electrostatics. PET-MAD's energies favour large dipoles more than r²SCAN's do, so it probably exaggerates differences between layers. The slab's free faces can set its gap. The melt's height is fixed by an assumed volume for each oxide, which the added thickness mostly repeats.", "note": "This is one small glass. Its step scatters from glass to glass by 0.6 to 1.2 V, depending on the layer, so only the mean of many is a prediction. A state's shares are as the DFT code divides it among the atoms, and another division would give other shares.", "zero_of_the_shifts": "The blank only adds HfO₂ to HfO₂, which should shift nothing, yet its vacuum step lies 0.26 ± 0.05 V from that of the stack with no layer, for an unknown cause. So the zero of these shifts is unsure by about that much, and those from the blank were mostly more negative than the measured ones.", "threshold_shift_of_all_cells_V": {"mean": -0.952, "standard_error": 0.089, "cells": 128, "mean_from_the_stack_with_no_layer": -0.687}, "r2SCAN": {"vacuum_step_hafnia_less_silica_eV": 1.175, "slab_gap_eV": 2.715, "highest_filled_state_shares": {"O": 0.96, "Si": 0.0, "Hf": 0.04, "Y": 0.0, "Ra": 0.0}, "lowest_empty_state_shares": {"O": 0.65, "Si": 0.32, "Hf": 0.0, "Y": 0.02, "Ra": 0.01}, "threshold_shift_V": -2.734, "largest_force_left_eV_per_angstrom": 0.09, "dopants": {"Ra": {"effective_coordination_number": 6.43, "oxygen_bond_angstrom": 2.827, "share_of_its_oxygens_on_Si": 0.22, "share_of_its_oxygens_on_Hf": 0.86}, "Y": {"effective_coordination_number": 3.95, "oxygen_bond_angstrom": 2.204, "share_of_its_oxygens_on_Si": 0.75, "share_of_its_oxygens_on_Hf": 0.38}}, "Si_O_Si_bridges": 43, "oxygens_on_one_Si": 10, "O_O_bonds": 0}, "structure_from_the_learned_potentials": {"cell_angstrom": [10.5, 10.5, 30.0], "elements": "O O Si O O O O Si Si O O Si O O O Si O O Si Si Si O O Si O O O Si O O Si Si O O O O O Si Si O O O Si Si O O Si O O Si O O O O O O O O O Si O Si Si O O O O Si Si O O Si O Hf O Hf O Hf Hf O O Hf Hf O O O O Hf O O O O O O O Hf O Hf O Hf O Hf O O Hf O O Hf O O O Hf O Hf O O O O O Hf O O O Hf O O O O Hf Hf O Hf Hf Hf O O O Hf O O O O O Hf Y Ra O Y Ra O O O Ra O Ra O O O Ra Ra O", "tags": "01110100010100111001001000001100110001001010111011101010000110101111011111221112112122221122211211111212211122222222111112111212122112122221122211111111111111111", "positions_angstrom": [[2.293, 9.936, 7.277], [7.792, 0.449, 10.077], [7.029, 7.763, 12.239], [5.137, 5.486, 10.618], [10.026, 10.475, 7.482], [10.275, 4.884, 11.722], [7.614, 9.796, 6.173], [3.198, 8.731, 6.682], [0.568, 2.601, 8.75], [4.38, 1.72, 12.987], [9.346, 1.275, 5.385], [2.339, 9.887, 13.069], [1.461, 1.271, 8.758], [9.196, 4.045, 5.516], [6.254, 2.881, 11.575], [6.497, 6.109, 9.895], [8.409, 6.804, 12.441], [6.15, 9.936, 8.329], [1.002, 10.329, 8.176], [7.424, 2.755, 12.693], [3.392, 6.002, 7.559], [3.493, 7.612, 7.835], [8.062, 4.242, 12.899], [0.441, 7.893, 5.882], [5.853, 1.203, 6.367], [0.282, 7.858, 7.524], [1.754, 5.787, 7.625], [6.083, 5.442, 6.824], [7.827, 5.255, 10.406], [5.232, 0.606, 10.761], [0.398, 6.431, 8.334], [9.341, 2.633, 6.306], [6.669, 7.556, 10.621], [3.87, 3.045, 10.61], [2.081, 8.043, 5.61], [0.166, 2.857, 7.208], [4.703, 9.292, 6.201], [3.856, 4.591, 10.158], [6.062, 10.117, 6.712], [10.09, 9.16, 5.301], [1.161, 4.719, 15.596], [6.029, 2.026, 8.828], [1.696, 6.25, 15.85], [9.2, 10.286, 6.077], [1.078, 9.391, 9.522], [1.143, 3.878, 9.562], [1.041, 9.85, 11.056], [9.614, 5.577, 7.738], [10.076, 10.495, 11.298], [4.836, 2.057, 11.47], [9.772, 2.175, 9.695], [6.267, 6.156, 8.267], [2.158, 7.062, 14.536], [4.55, 5.86, 6.357], [1.482, 10.437, 14.286], [10.116, 6.56, 5.37], [7.469, 5.895, 6.051], [5.995, 3.833, 6.828], [8.076, 2.392, 7.285], [6.296, 0.563, 9.498], [2.186, 0.357, 11.687], [9.087, 5.544, 6.162], [9.085, 1.143, 10.728], [3.85, 4.76, 8.528], [1.39, 8.686, 12.197], [2.568, 5.334, 11.024], [7.403, 9.266, 12.66], [0.971, 5.082, 10.632], [6.465, 2.39, 7.31], [8.686, 1.909, 12.109], [0.474, 6.461, 9.918], [8.652, 5.312, 11.831], [6.63, 9.617, 20.956], [10.28, 1.059, 17.866], [4.71, 0.475, 22.69], [8.202, 1.737, 24.268], [8.702, 2.373, 17.086], [1.231, 0.121, 20.501], [2.353, 3.944, 17.217], [6.448, 2.888, 24.697], [0.475, 7.031, 16.646], [4.793, 3.307, 14.513], [9.948, 4.322, 23.166], [6.264, 1.953, 17.675], [4.71, 5.725, 22.684], [9.955, 0.446, 24.643], [1.199, 0.48, 22.685], [4.704, 6.984, 24.266], [9.905, 4.346, 21.091], [9.484, 6.952, 19.86], [9.958, 8.138, 24.696], [8.206, 8.453, 22.882], [4.707, 8.452, 22.877], [6.452, 4.336, 21.006], [5.079, 9.122, 18.603], [4.703, 1.737, 24.269], [10.28, 1.749, 19.83], [5.0, 8.472, 20.382], [2.931, 5.95, 16.896], [7.222, 3.892, 17.254], [5.912, 4.935, 18.402], [1.2, 1.738, 24.267], [9.451, 0.163, 16.161], [1.199, 3.204, 22.876], [1.201, 6.988, 24.262], [8.493, 4.682, 18.815], [0.995, 4.57, 18.697], [8.121, 5.555, 20.565], [6.459, 0.447, 24.64], [4.702, 3.199, 22.874], [2.952, 5.695, 24.628], [9.955, 9.574, 23.169], [8.198, 5.73, 22.685], [2.951, 4.318, 23.163], [8.2, 3.203, 22.878], [1.194, 5.728, 22.682], [2.796, 4.423, 21.02], [2.964, 9.379, 20.912], [4.204, 6.681, 19.861], [7.512, 0.603, 16.881], [3.659, 3.579, 18.659], [2.952, 8.135, 24.694], [2.293, 1.74, 20.246], [4.662, 4.758, 19.976], [6.9, 7.21, 20.294], [6.453, 5.695, 24.642], [9.923, 9.53, 20.947], [6.452, 8.137, 24.699], [9.397, 6.258, 17.735], [6.458, 9.57, 23.171], [8.21, 0.48, 22.687], [1.105, 3.403, 20.304], [8.303, 8.698, 19.793], [6.451, 4.322, 23.168], [8.279, 7.892, 17.845], [9.95, 2.889, 24.696], [2.952, 0.446, 24.636], [8.204, 6.985, 24.27], [2.951, 2.886, 24.694], [1.201, 2.189, 17.124], [1.034, 10.139, 18.575], [1.204, 8.454, 22.872], [9.949, 5.696, 24.638], [2.955, 9.57, 23.169], [5.753, 10.319, 13.632], [5.564, 7.098, 16.815], [3.438, 2.81, 15.818], [3.666, 6.768, 12.975], [0.314, 2.374, 14.53], [8.292, 10.467, 18.636], [6.304, 10.067, 15.664], [6.037, 4.207, 15.682], [1.591, 6.95, 20.329], [5.779, 7.301, 13.146], [9.876, 8.61, 14.617], [6.8, 2.045, 13.993], [4.061, 4.802, 13.575], [8.295, 5.448, 16.373], [3.786, 0.856, 17.911], [7.509, 1.736, 20.499], [3.796, 9.246, 13.312]]}, "structure_after_r2SCAN": {"cell_angstrom": [10.5, 10.5, 30.0], "elements": "O O Si O O O O Si Si O O Si O O O Si O O Si Si Si O O Si O O O Si O O Si Si O O O O O Si Si O O O Si Si O O Si O O Si O O O O O O O O O Si O Si Si O O O O Si Si O O Si O Hf O Hf O Hf Hf O O Hf Hf O O O O Hf O O O O O O O Hf O Hf O Hf O Hf O O Hf O O Hf O O O Hf O Hf O O O O O Hf O O O Hf O O O O Hf Hf O Hf Hf Hf O O O Hf O O O O O Hf Y Ra O Y Ra O O O Ra O Ra O O O Ra Ra O", "tags": "01110100010100111001001000001100110001001010111011101010000110101111011111221112112122221122211211111212211122222222111112111212122112122221122211111111111111111", "positions_angstrom": [[2.293, 9.936, 7.277], [7.812, 0.455, 10.026], [7.122, 7.765, 12.193], [5.159, 5.472, 10.594], [10.026, 10.475, 7.482], [10.283, 4.846, 11.686], [7.614, 9.796, 6.173], [3.198, 8.731, 6.682], [0.568, 2.601, 8.75], [4.412, 1.632, 12.932], [9.346, 1.275, 5.385], [2.409, 9.849, 12.967], [1.461, 1.271, 8.758], [9.196, 4.045, 5.516], [6.286, 2.8, 11.5], [6.528, 6.092, 9.894], [8.477, 6.779, 12.384], [6.15, 9.936, 8.329], [1.002, 10.329, 8.176], [7.443, 2.712, 12.641], [3.392, 6.002, 7.559], [3.493, 7.612, 7.835], [8.041, 4.212, 12.847], [0.441, 7.893, 5.882], [5.853, 1.203, 6.367], [0.282, 7.858, 7.524], [1.754, 5.787, 7.625], [6.083, 5.442, 6.824], [7.85, 5.218, 10.365], [5.211, 0.556, 10.698], [0.398, 6.431, 8.334], [9.341, 2.633, 6.306], [6.719, 7.543, 10.578], [3.897, 3.014, 10.575], [2.081, 8.043, 5.61], [0.166, 2.857, 7.208], [4.703, 9.292, 6.201], [3.878, 4.567, 10.165], [6.062, 10.117, 6.712], [10.09, 9.16, 5.301], [1.269, 4.536, 15.437], [6.029, 2.026, 8.828], [1.815, 6.054, 15.684], [9.2, 10.286, 6.077], [1.094, 9.347, 9.466], [1.15, 3.885, 9.526], [1.074, 9.821, 11.002], [9.614, 5.577, 7.738], [10.114, 10.481, 11.193], [4.847, 2.0, 11.442], [9.765, 2.185, 9.665], [6.267, 6.156, 8.267], [2.175, 6.898, 14.345], [4.55, 5.86, 6.357], [1.575, 10.389, 14.184], [10.116, 6.56, 5.37], [7.469, 5.895, 6.051], [5.995, 3.833, 6.828], [8.076, 2.392, 7.285], [6.307, 0.562, 9.495], [2.244, 0.314, 11.575], [9.087, 5.544, 6.162], [9.105, 1.128, 10.702], [3.85, 4.76, 8.528], [1.408, 8.658, 12.112], [2.585, 5.304, 10.988], [7.509, 9.271, 12.553], [0.986, 5.07, 10.624], [6.465, 2.39, 7.31], [8.731, 1.892, 12.075], [0.496, 6.456, 9.909], [8.666, 5.275, 11.805], [6.84, 9.373, 20.802], [10.488, 0.789, 17.746], [4.913, 0.214, 22.523], [8.405, 1.476, 24.102], [8.86, 2.191, 16.813], [1.451, -0.097, 20.36], [2.51, 3.778, 17.08], [6.651, 2.627, 24.53], [0.625, 6.84, 16.504], [4.889, 3.237, 14.429], [10.151, 4.062, 22.999], [6.479, 1.794, 17.598], [4.913, 5.464, 22.517], [10.158, 0.186, 24.476], [1.402, 0.22, 22.518], [4.907, 6.724, 24.099], [10.1, 4.098, 20.921], [9.642, 6.719, 19.692], [10.161, 7.877, 24.529], [8.409, 8.192, 22.715], [4.91, 8.191, 22.71], [6.643, 4.101, 20.845], [5.275, 8.957, 18.479], [4.906, 1.476, 24.102], [10.504, 1.51, 19.675], [5.169, 8.273, 20.232], [3.114, 5.761, 16.632], [7.37, 3.702, 17.12], [6.095, 4.761, 18.278], [1.403, 1.477, 24.1], [9.598, -0.038, 16.024], [1.402, 2.944, 22.709], [1.404, 6.727, 24.095], [8.662, 4.438, 18.644], [1.161, 4.404, 18.548], [8.307, 5.32, 20.407], [6.662, 0.186, 24.473], [4.905, 2.938, 22.707], [3.155, 5.434, 24.461], [10.158, 9.314, 23.002], [8.401, 5.47, 22.518], [3.154, 4.057, 22.996], [8.403, 2.943, 22.711], [1.397, 5.467, 22.515], [2.994, 4.199, 20.865], [3.168, 9.157, 20.757], [4.375, 6.496, 19.692], [7.692, 0.43, 16.777], [3.816, 3.43, 18.503], [3.155, 7.874, 24.527], [2.505, 1.522, 20.122], [4.848, 4.595, 19.84], [7.084, 6.969, 20.148], [6.656, 5.435, 24.475], [10.139, 9.271, 20.772], [6.655, 7.876, 24.532], [9.558, 6.044, 17.589], [6.661, 9.31, 23.004], [8.413, 0.219, 22.52], [1.311, 3.194, 20.134], [8.48, 8.475, 19.662], [6.654, 4.061, 23.001], [8.44, 7.682, 17.694], [10.153, 2.628, 24.529], [3.155, 0.185, 24.469], [8.407, 6.724, 24.103], [3.154, 2.626, 24.527], [1.341, 2.021, 17.037], [1.281, 9.926, 18.411], [1.408, 8.194, 22.705], [10.152, 5.436, 24.471], [3.158, 9.31, 23.002], [5.816, 10.208, 13.592], [5.811, 6.914, 16.743], [3.576, 2.642, 15.683], [3.773, 6.699, 12.922], [0.2, 2.281, 14.582], [8.509, 10.264, 18.492], [6.4, 9.96, 15.564], [6.13, 4.122, 15.583], [1.73, 6.754, 20.196], [5.884, 7.325, 13.114], [10.11, 8.443, 14.528], [6.819, 1.98, 13.916], [4.191, 4.716, 13.393], [8.46, 5.256, 16.213], [3.932, 0.678, 17.781], [7.77, 1.558, 20.348], [3.853, 9.177, 13.161]]}, "run_times": ["melt and quench of 2 cells with the learned potential PET-MAD, 64 runs (161 atoms): 4,298 to 8,013 s each on 4 vCPUs (AMD EPYC).", "r²SCAN relaxation, 128 runs (161 atoms): 317 to 2,439 s each on 16 vCPUs (AMD EPYC, Intel Xeon).", "HSE06 single point, 4 runs (161 atoms): 705 to 939 s each on 16 vCPUs (AMD EPYC, Intel Xeon)."]}